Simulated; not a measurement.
{"formula": "MnI2", "space_group": "P-3m1", "property": "relaxed structure and ground state", "method": {"name": "optB88-vdW", "program": "VASP 6.6.1", "in_general": "The crystal is relaxed with density functional theory in VASP, a plane-wave PAW code, using optB88-vdW, a nonlocal van der Waals functional, with spin. DFT starts from a learned potential's guess (PET-MAD or PET-OMat) where that lies near the starting structure, and from the starting structure too where the guess goes far. A few collinear magnetic orders are tried wherever a moment survives, and the relaxation keeps the starting symmetry unless such an order lowers it. All this is at 0 K, for perfectly ordered crystals, without zero-point energy, spin–orbit coupling or a Hubbard U. VASP gives the energies, forces and stresses, and our own optimiser moves the atoms and the cell, with the stress corrected for the finite cutoff.", "caveats": ["Spin–orbit coupling, which is left out, may narrow this gap. In our tests on 207 iodides, pooled over methods from PBE and r²SCAN to hybrids and G₀W₀, it took 0.2 eV off the gap in the median, and up to 0.5.", "This functional's exchange is a GGA's, which makes a magnetic insulator's gap far too narrow, or closes it. In our test rev-vdW-DF2 gave NiCl₂ 1.0 eV, where HSE06 gave 4.2."]}, "notes": ["This functional's exchange is a GGA's, which makes a magnetic insulator's gap far too narrow, or closes it. In our test rev-vdW-DF2 gave NiCl₂ 1.0 eV, where HSE06 gave 4.2."], "caution": "Some of these results are doubtful; see the notes after them.", "values": {"volume_Å3_per_atom": 33.43, "density_g_per_cm3": 5.11, "formation_energy_eV_per_atom": -0.456, "band_gap_eV": 1.51, "least_direct_gap_eV": 1.54, "magnetic_order": "antiferromagnetic", "net_spin_moment_μB_per_formula_unit": 0.0, "largest_atomic_spin_moment_μB": 4.4}, "structure": {"cell": {"a": 4.129, "c": 6.794}, "sites": [["Mn", "1a", 0, 0, 0], ["I", "2d", "1/3", "2/3", 0.244]], "relaxed_in": "optB88-vdW", "starting_structure": "a calculated one from the Materials Project", "before_relaxation": {"space_group": "P-3m1", "cell": {"a": 4.169, "c": 7.146}, "sites": [["Mn", "1a", 0, 0, 0], ["I", "2d", "1/3", "2/3", 0.2309]]}}, "measured": ["Measured at an unlisted temperature: a = 4.160 Å and c = 6.820 Å (Wyckoff, Crystal Structures, volume 1, 1963; COD 9009110). The relaxed volume is 1.9% smaller. Only the cell is compared, since that entry's coordinates are uncertain."], "notes_on_the_results": {"notes": ["Relaxed MnI₂: space group P-3m1, 3 atoms in the primitive cell, 33.43 Å³ per atom, 5.11 g/cm³", "Neighbours: Mn has 6 I at 2.90 Å [MnI₆ octahedron]. I has 3 Mn at 2.90 Å.", "The strongest bonds, judged by their lengths, form layers, and the shortest contact between those is I–I at 4.22 Å.", "Formation energy: −0.456 eV per atom, from antiferromagnetic γ-Mn (space group I4/mmm, not its usual form) and solid I₂ (space group Cmce).", "Magnetism: antiferromagnetic, with no net moment. Spins are opposed in 2/3 of the Mn–Mn pairs at 4.13 Å. The moments within atomic spheres, whose radii are about 0.4 of each atom's shortest bond and so grow with it, are Mn ±4.40 μB.", "This is the lowest state found from six collinear starts. On the structure relaxed from parallel spins, rougher runs with fewer k-points give the states these energies in meV per Mn, by the share of Mn–Mn pairs that are opposed: this order (2/3 at 4.14 Å, all at 6.81 Å and 1/3 at 7.17 Å), −19.7; 2/3 at 4.14 Å, none at 6.81 Å and 1/3 at 7.17 Å, −19.6; 2/3 at 4.14 Å, none at 6.81 Å and 2/3 at 7.17 Å, −18.2; 2/3 at 4.14 Å, all at 6.81 Å and 2/3 at 7.17 Å, −17.0; parallel, 0. With each relaxed and with the full k-points, this state lies 21 meV per Mn below parallel spins. The list leaves out further states, from −5.5 up.", "By our own fit to the orders' energies, the Mn–Mn pairs at 4.14 Å favour opposed spins, yet this order has 1/3 of them parallel. So a non-collinear order, which this search leaves out, is likely to be lower.", "This order strains the crystal by up to 0.2% and shifts atoms by up to 0.01 Å, which is averaged out in the structure above.", "Band gap (optB88-vdW): 1.51 eV, indirect. The least direct gap is 1.54 eV. That is in the zone of the magnetic cell, which is 4 times as large as the crystal's primitive cell and folds its bands. Spin–orbit coupling, which is left out, may narrow this gap. In our tests on 207 iodides, pooled over methods from PBE and r²SCAN to hybrids and G₀W₀, it took 0.2 eV off the gap in the median, and up to 0.5."]}, "run_times": {"this_calculation": ["VASP, optB88-vdW single point, 10 runs (spin-polarised, light settings): from 17 s (3 atoms, 72 k-points) to 2.0 min (12 atoms, 48 k-points) on 16 vCPUs, summing to 8.1 min.", "The learned potential PET-OMat, finite-difference Hessian to precondition DFT's relaxation, 8 runs: from 7 s (3 atoms) to 10 s (6 atoms) on 4 vCPUs (Intel Xeon), summing to 69 s.", "VASP, optB88-vdW relaxation, 8 runs (spin-polarised): from 1.7 min (3 atoms, 75 k-points, 3 steps) to 15 min (12 atoms, 72 k-points, 3 steps) on 16 vCPUs, summing to 40 min.", "VASP, optB88-vdW single point with band energies (12 atoms, 72 k-points, bands at 141 k-points, spin-polarised): 19 min on 16 vCPUs (AMD EPYC).", "Together these used 18 vCPU-hours."]}}